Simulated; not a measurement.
{"formula": "Y2Re3Al", "space_group": "P6_3/mmc", "property": "orbital make-up of the electronic states", "method": {"name": "r²SCAN, with Löwdin's projections of the states", "program": "our DFT code", "known_error": "In our tests on 61 crystals, our DFT code and VASP agreed within 0.05 eV on a centre and 1 point on a share nine times in ten, but another choice of orbitals often changes a share by 10 to 60% of itself, and typically moves a centre by 0.1 eV, or by 0.3 for an early metal's d and 0.7 for a metal's p."}, "notes": ["Our DFT code projects the states on free atoms' orbitals, made orthogonal by Löwdin's method, and our own script averages over energy, so counts and shares are approximate.", "A shell's centre is the mean energy of the middle 80% of its filled states, over all its element's atoms, and its marks are the means around their 10% and 90% points. Its count includes its share of the bonds, so a formally empty shell has one too.", "Energies are from the Fermi level, and states are counted down to −12 eV, or −17 for Y 4d and Al 3p. A shell may have gaps between its marks, so its centre is a mean and needn't be a level. Weight in a distant band can pull a mark far out, and the centre too.", "Densities of states are of both spins, and are converged to about 5%, except beside narrow peaks and in dips. Those at the Fermi level are averaged over about 0.1 eV, so beside a steep edge they take in its tail.", "The rest of the states lies in shells that aren't named, such as most elements' outer s, or in no orbital, as between the atoms. Most metals' empty p shells aren't projected on, so their neighbours' counts and shares take in part of that weight.", "The d shell of Y is wide enough to take in part of the neighbours' states, so its weight in the filled states and at the Fermi level can be too high.", "These states are calculated without spin–orbit coupling, which would split Re 5d."], "values": {"filled_shells": {"Y 4d": {"electrons_per_atom": 2.2, "centre_eV": -2.12, "lower_mark_eV": -5.0, "upper_mark_eV": -0.3}, "Re 5d": {"electrons_per_atom": 6.0, "centre_eV": -2.49, "lower_mark_eV": -4.5, "upper_mark_eV": -0.8}, "Al 3p": {"electrons_per_atom": 2.3, "centre_eV": -3.03, "lower_mark_eV": -5.5, "upper_mark_eV": -0.7}}, "states_at_the_fermi_level_per_eV_per_atom": 0.59, "mean_states_per_eV_per_atom_in_ranges_from_the_fermi_level": {"−1.5 to 0 eV": 0.81, "−0.3 to 0 eV": 0.7, "0 to 0.3 eV": 0.55, "0 to 1.5 eV": 0.68}, "shares_at_the_fermi_level_percent": {"Re 5d": 41, "Y 4d": 33, "Al 3p": 9, "the rest": 17}, "states_at_the_fermi_level_per_eV_per_atom_of_its_element": {"Y 4d": 0.59, "Re 5d": 0.48, "Al 3p": 0.3}}, "structure": {"cell": {"a": 5.34, "c": 9.042}, "sites": [["Y", "4f", "1/3", "2/3", 0.067], ["Re", "6h", 0.8297, 0.6594, 0.25], ["Al", "2a", 0, 0, 0]], "relaxed_in": "r²SCAN", "starting_structure": "a calculated one, made by putting other elements into a structure from the Materials Project or the Crystallography Open Database and relaxing it with the learned potential PET-OMat"}, "ground_state": {"method": "r²SCAN", "program": "our DFT code", "energy_above_hull_meV_per_atom": 0, "magnetic_order": "none"}, "notes_on_the_results": {"notes": ["Within 1.5 eV of the Fermi level the density of states, per eV and atom and averaged over about 0.1 eV, is highest (1.22) at +1.30 eV. Within 1.5 eV of the Fermi level it is lowest (0.43) at +0.45 eV."]}, "run_times": {"this_property": ["Our DFT code, r²SCAN single point with density of states (12 atoms, 256 k-points, 1,568-point k-mesh for the density of states): 30 s on 16 vCPUs (Intel Xeon)."]}}